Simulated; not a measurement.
{"series": "On amorphous SiO₂ with 4.1 F per nm², one Si atom takes 1 of an anionic ligand in exchange for the surface's halide", "what_changes": "the ligand", "about": "These values are gathered from the members' own records, and the series may have further members that aren't given here. A pair of members is compared in the methods that have both. The methods disagree on it if two put it in opposite orders, each by more than any stated margin, and it's otherwise too close to tell if one is within that margin. Signs are counted likewise. A percentage is null where the mean size is within the margin. Agreement between methods doesn't show that they're right.", "quantities": [{"quantity": "the energy to take up the last ligand from its acid, in eV", "methods_and_checks": ["A model of a step in thermal atomic layer etching. Materials and reagents are varied systematically, so this pair needn't be a known or workable etch. Each value is the energy of its equation's right side less the left, so a large positive one is a very unfavourable step. What isn't in square brackets is a gas. Each gas is the one written molecule, though some would condense or form dimers, as those of Al and Ga do strongly. Plane-wave PAW DFT, with no zero-point terms. Learned potentials proposed the structures, r²SCAN+rVV10 converged them, and any other method is a single point on those. RPBE has no dispersion term, so can put a state that dispersion binds, as it does a large adsorbed molecule, far too high. This sort missed our check against the temperatures at which chlorosilanes and TiCl₄ begin to etch fluoride powders, which tests only an order. Over 17 cases, the energy of an atom's whole removal from one flat face in r²SCAN+rVV10 put 28 of 38 like pairs (74%) in the measured order, where the mark was 75% and chance gives 50%. Those cases rest on seven slabs, and no other ligand or sort of surface was tested. With two or more ligands on the atom, one search alone can miss a far lower form. "], "members": [{"member": "Br", "note": "[surface] + HBr → [Si with 1 Br] + HF. The whole face can rebuild to a lower form. Its own record lists a doubt.", "r²SCAN+rVV10": 0.66, "HSE06-D3(BJ)": 0.52, "rev-vdW-DF2": 0.6, "RPBE": 0.6, "ωB97M-V": 0.62}, {"member": "CH₃", "note": "[surface] + CH₄ → [Si with 1 CH₃] + HF. The whole face can rebuild to a lower form. Its own record lists a doubt.", "r²SCAN+rVV10": 1.48, "HSE06-D3(BJ)": 1.32, "rev-vdW-DF2": 1.34, "RPBE": 1.35, "ωB97M-V": 1.4}, {"member": "Cl", "note": "[surface] + HCl → [Si with 1 Cl] + HF. The whole face can rebuild to a lower form. Its own record lists a doubt.", "r²SCAN+rVV10": 0.58, "HSE06-D3(BJ)": 0.47, "rev-vdW-DF2": 0.52, "RPBE": 0.52, "ωB97M-V": 0.54}, {"member": "C₂H₅", "note": "[surface] + C₂H₆ → [Si with 1 C₂H₅] + HF. The whole face can rebuild to a lower form. Its own record lists a doubt.", "r²SCAN+rVV10": 1.48, "HSE06-D3(BJ)": 1.3, "rev-vdW-DF2": 1.33, "RPBE": 1.44, "ωB97M-V": 1.38}, {"member": "H", "note": "[surface] + H₂ → [Si with 1 H] + HF. The whole face can rebuild to a lower form. Its own record lists a doubt.", "r²SCAN+rVV10": 1.46, "HSE06-D3(BJ)": 1.27, "rev-vdW-DF2": 1.31, "RPBE": 1.17, "ωB97M-V": 1.35}, {"member": "HCOO", "note": "[surface] + HCOOH → [Si with 1 HCOO] + HF. The whole face can rebuild to a lower form. Its own record lists a doubt.", "r²SCAN+rVV10": 0.55, "HSE06-D3(BJ)": 0.51, "rev-vdW-DF2": 0.55, "RPBE": 0.74, "ωB97M-V": 0.5}, {"member": "I", "note": "[surface] + HI → [Si with 1 I] + HF. The whole face can rebuild to a lower form. Its own record lists a doubt.", "r²SCAN+rVV10": 0.81, "HSE06-D3(BJ)": 0.63, "rev-vdW-DF2": 0.74, "RPBE": 0.73, "ωB97M-V": 0.78}, {"member": "Me₂amd", "note": "[surface] + H(Me₂amd) → [Si with 1 Me₂amd] + HF. Me₂amd is N,N'-dimethylacetamidinate. By a learned potential, the surface with 1 Me₂amd on its Si atom and 1 F fewer is metastable by about 0.4 eV. The whole face can rebuild to a lower form. Its own record lists a doubt.", "r²SCAN+rVV10": 0.53, "HSE06-D3(BJ)": 0.36, "rev-vdW-DF2": 0.45, "RPBE": 1.07, "ωB97M-V": 0.43}, {"member": "NMe₂", "note": "[surface] + HNMe₂ → [Si with 1 NMe₂] + HF. NMe₂ is dimethylamide. The whole face can rebuild to a lower form. Its own record lists a doubt.", "r²SCAN+rVV10": 0.76, "HSE06-D3(BJ)": 0.64, "rev-vdW-DF2": 0.67, "RPBE": 0.91, "ωB97M-V": 0.67}, {"member": "OCH₃", "note": "[surface] + CH₃OH → [Si with 1 OCH₃] + HF. The whole face can rebuild to a lower form. Its own record lists a doubt.", "r²SCAN+rVV10": 0.32, "HSE06-D3(BJ)": 0.27, "rev-vdW-DF2": 0.28, "RPBE": 0.41, "ωB97M-V": 0.27}, {"member": "acac", "note": "[surface] + Hacac → [Si with 1 acac] + HF. acac is acetylacetonate. By a learned potential, the surface with 1 acac on its Si atom and 1 F fewer is metastable by about 0.3 eV. The whole face can rebuild to a lower form. Its own record lists a doubt.", "r²SCAN+rVV10": 0.47, "HSE06-D3(BJ)": 0.42, "rev-vdW-DF2": 0.55, "RPBE": 1.43, "ωB97M-V": 0.33}, {"member": "hfac", "note": "[surface] + Hhfac → [Si with 1 hfac] + HF. hfac is hexafluoroacetylacetonate. The whole face can rebuild to a lower form. Its own record lists a doubt.", "r²SCAN+rVV10": 0.74, "HSE06-D3(BJ)": 0.72, "rev-vdW-DF2": 0.82, "RPBE": 1.38, "ωB97M-V": 0.57}], "agreement": {"margin": 0.03, "all methods but RPBE": {"on_each_member's_sign": {"agree": 12, "disagree": 0}, "on_each_pair's_order": {"agree": 52, "disagree": 5, "too_close_to_tell": 9}}, "all methods": {"on_each_member's_sign": {"agree": 12, "disagree": 0}, "on_each_pair's_order": {"agree": 38, "disagree": 21, "too_close_to_tell": 7}}, "HSE06-D3(BJ) against r²SCAN+rVV10": {"on_each_member's_sign": {"agree": 12, "disagree": 0}, "on_each_pair's_order": {"agree": 56, "disagree": 2, "too_close_to_tell": 8}, "mean_difference": -0.117, "mean_absolute_difference_as_percent_of_the_mean_size": 14.3, "mean_absolute_difference_in_changes_between_members_as_percent_of_their_mean_size": 15.9}, "rev-vdW-DF2 against r²SCAN+rVV10": {"on_each_member's_sign": {"agree": 12, "disagree": 0}, "on_each_pair's_order": {"agree": 56, "disagree": 2, "too_close_to_tell": 8}, "mean_difference": -0.0567, "mean_absolute_difference_as_percent_of_the_mean_size": 10.2, "mean_absolute_difference_in_changes_between_members_as_percent_of_their_mean_size": 19.5}, "ωB97M-V against r²SCAN+rVV10": {"on_each_member's_sign": {"agree": 12, "disagree": 0}, "on_each_pair's_order": {"agree": 58, "disagree": 1, "too_close_to_tell": 7}, "mean_difference": -0.0833, "mean_absolute_difference_as_percent_of_the_mean_size": 10.2, "mean_absolute_difference_in_changes_between_members_as_percent_of_their_mean_size": 11.0}, "RPBE against r²SCAN+rVV10": {"on_each_member's_sign": {"agree": 12, "disagree": 0}, "on_each_pair's_order": {"agree": 40, "disagree": 17, "too_close_to_tell": 9}, "mean_difference": 0.159, "mean_absolute_difference_as_percent_of_the_mean_size": 32.8, "mean_absolute_difference_in_changes_between_members_as_percent_of_their_mean_size": 89.3}}}]}